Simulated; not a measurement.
{"formula": "Ca6Te5Se", "space_group": "C2/m", "property": "Seebeck coefficient against doping and temperature", "of": {"carriers": "holes"}, "method": {"name": "Boltzmann equation at a constant relaxation time, on HSE06's bands with spin–orbit coupling, as our own script fitted them to its levels and r²SCAN's", "program": "The DFT code and BoltzTraP2 26.3.1", "known_error": "In our only tests with gaps over 1 eV in r²SCAN, on three oxides and TiCoSb, whose gaps reach 2.2 eV, it fell short of all 14 measured coefficients, typically by a third."}, "notes": ["BoltzTraP2 interpolated the bands from 413 k-points that symmetry leaves distinct, and misses further points near the edges by about 2 meV.", "Each mass is that of one parabolic band with as many holes and the same conductivity or Seebeck coefficient.", "The values without an axis are for grains of all orientations side by side. In so low a symmetry the axes are the conductivity's principal ones, which are found anew at each doping and temperature.", "While one sign of carrier conducts, the coefficient depends on how the relaxation time changes with energy, and not on its length. The second set of values has scattering in proportion to the density of states, which in doped crystals missed measurements by more, nearly always falling short, and sometimes had the wrong sign.", "The highest power factor is sought among the dopings of 10¹⁷ to 10²¹ per cm³ that give the coefficient the carriers' own sign, and leave the Fermi level within 0.5 eV of the gap.", "Doping only moves the Fermi level in the static crystal's bands, which is crude at 10²¹ per cm³. Phonon drag and polarons are left out, and whether the crystal can be so doped or so heated isn't calculated.", "The remaining notes are on the crystal's structure and ground state.", "The gap in r²SCAN+rVV10 is typically 20 to 30% too narrow, by our tests.", "With spin–orbit coupling a gap in r²SCAN+rVV10 is usually too narrow, so it needn't be nearer the real one than the gap without."], "values": {"net_doping_per_cm3": [1e+18, 1e+19, 1e+20, 1e+21], "seebeck_coefficient_microvolt_per_K": {"300 K": [451, 257, 95, 24], "600 K": [543, 346, 163, 48], "900 K": [598, 401, 212, 69]}, "seebeck_coefficient_with_scattering_by_density_of_states_microvolt_per_K": {"300 K": [393, 206, 60, 4], "600 K": [486, 291, 114, 10], "900 K": [539, 342, 155, 19]}, "seebeck_coefficient_by_axis_microvolt_per_K": {"best conducting": {"300 K": [450, 257, 95, 25], "600 K": [543, 346, 163, 49], "900 K": [598, 401, 212, 72]}, "second": {"300 K": [450, 257, 95, 24], "600 K": [543, 347, 164, 49], "900 K": [599, 402, 213, 71]}, "third": {"300 K": [452, 258, 95, 23], "600 K": [542, 346, 163, 45], "900 K": [597, 400, 210, 65]}}, "conductivity_over_relaxation_time_1e18_per_ohm_m_s": {"300 K": [0.056, 0.55, 5.3, 38], "600 K": [0.052, 0.52, 5.0, 37], "900 K": [0.048, 0.48, 4.6, 35]}, "conductivity_over_relaxation_time_by_axis_1e18_per_ohm_m_s": {"best conducting": {"300 K": [0.057, 0.56, 5.3, 38], "600 K": [0.053, 0.53, 5.0, 37], "900 K": [0.049, 0.49, 4.7, 36]}, "second": {"300 K": [0.056, 0.55, 5.2, 38], "600 K": [0.052, 0.52, 4.9, 37], "900 K": [0.048, 0.48, 4.6, 36]}, "third": {"300 K": [0.055, 0.55, 5.2, 37], "600 K": [0.052, 0.52, 4.9, 36], "900 K": [0.048, 0.48, 4.6, 34]}}, "fermi_level_below_the_valence_band_top_eV": {"300 K": [-0.07, 0.0, 0.1, 0.41], "600 K": [-0.19, -0.07, 0.08, 0.4], "900 K": [-0.35, -0.16, 0.04, 0.39]}, "conductivity_mass_in_electron_masses": {"300 K": [0.51, 0.51, 0.54, 0.75], "600 K": [0.54, 0.54, 0.57, 0.77], "900 K": [0.58, 0.59, 0.61, 0.8]}, "seebeck_mass_in_electron_masses": {"300 K": [0.72, 0.72, 0.73, 0.8], "600 K": [0.73, 0.73, 0.75, 0.8], "900 K": [0.75, 0.75, 0.76, 0.79]}, "highest_power_factor_over_relaxation_time_1e10_W_per_m_K2_s": {"300 K": 5.0, "600 K": 14, "900 K": 23}, "doping_at_that_power_factor_per_cm3": {"300 K": 5e+19, "600 K": 1e+20, "900 K": 3e+20}, "seebeck_coefficient_at_that_power_factor_microvolt_per_K": {"300 K": 134, "600 K": 138, "900 K": 146}, "gap_of_these_bands_eV": 2.05}, "structure": {"cell": {"a": 7.69, "b": 13.314, "c": 7.684, "beta": 109.51}, "sites": [["Ca", "4i", 0.2599, 0, 0.7449], ["Ca", "8j", 0.2421, 0.3391, 0.7439], ["Te", "2a", 0, 0, 0], ["Te", "4g", 0, 0.3307, 0], ["Te", "4h", 0, 0.1664, 0.5], ["Se", "2d", 0, 0.5, 0.5]], "relaxed_in": "r²SCAN+rVV10", "starting_structure": "a calculated one from the Alexandria database"}, "ground_state": {"method": "r²SCAN+rVV10", "program": "dft", "energy_above_hull_meV_per_atom": 13, "magnetic_order": "none"}, "notes_on_the_results": {"notes": ["The bands are r²SCAN's, corrected by a fit to HSE06's own levels at 38 k-points. Near the edges the fit misses a point that is left out of it by about 2 meV, on average.", "The bands have a gap of 2.05 eV, against a gap of 1.69 eV in r²SCAN with spin–orbit coupling.", "Within 0.3 eV of their top, the valence bands have maxima at Γ (one valley, shared by 2 bands)."]}, "run_times": {"this_property": ["r²SCAN single point, 2 runs (12 atoms): 12 s (3×3×3 k-mesh) and 30 s (5×5×5 k-mesh) on 4 vCPUs (AMD EPYC).", "r²SCAN single point with band energies (12 atoms, 3×3×3 k-mesh, bands at 73 k-points): 15 s on 16 vCPUs (AMD EPYC).", "r²SCAN single point with band energies, 2 runs (12 atoms, 3×3×3 k-mesh): 19 s (bands at 32 k-points) and 21 s (bands at 30 k-points) on 4 vCPUs (AMD EPYC).", "r²SCAN+SOC single point with band energies, 8 runs (12 atoms, 3×3×3 k-mesh): from 10 s (bands at 6 k-points) to 54 s (bands at 94 k-points) on 16 vCPUs, summing to 4.9 min.", "Gaussian-process model of a hybrid's correction to the bands, 3 runs: 1 s each on 4 vCPUs (Intel Xeon), summing to 3 s.", "HSE06+SOC single point with band energies, 4 runs (12 atoms, 18 k-points, light settings): from 68 s (bands at 6 k-points) to 74 s (bands at 9 k-points) on 32 vCPUs (AMD EPYC), summing to 4.8 min.", "BoltzTraP2, band interpolation and Boltzmann transport (12 atoms, 6 bands, 413 irreducible k-points): 4 s on 4 vCPUs (Intel Xeon).", "BoltzTraP2, band interpolation and search for valleys (12 atoms, 6 bands, 413 irreducible k-points): 3 s on 4 vCPUs (Intel Xeon).", "Together these used 4.0 vCPU-hours."]}}